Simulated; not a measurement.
{"formula": "CoNi4Cu", "space_group": "P4/mmm", "property": "optical response and colour of a metal", "method": {"name": "r²SCAN", "program": "dft", "known_error": "In our tests on 21 metals, its reflectance near 633 nm missed the measured one by 4 percentage points in the median, but by 19 to 28 in copper, TiN and AuAl₂, and in an earlier test by 38 in VN."}, "notes": ["The spectrum is that of independent particles, without local fields or spin–orbit coupling. The free electrons' damping isn't calculated, but taken as 0.1 eV. The transitions between bands are smeared by 0.1 eV, and their lifetimes, which would smooth peaks and dips, are left out.", "A reflectance is a flat surface's at normal incidence, and the colour is that of its mirror reflection in daylight. They and ε are means over polarisations. The film is free-standing and has that mean ε, and the sunlight is AM1.5G. The sphere is far smaller than the wavelength, and a value for a range is a mean over photon energy.", "These are the figures of the magnetic order that is given, and can change much with that order. The plasma energy and colour can be far off if the moments are false.", "The lowest plasmon is taken as the first energy at which ε₁ rises through zero with an ε₂ under 2, or under 5 if that zero is sharp.", "The remaining notes are on the crystal's structure and ground state.", "r²SCAN puts the magnetic metals Cr, Fe and Co too low in energy beside many of their compounds, so one that has been made can seem unstable, most of all where that element is among its competing phases.", "r²SCAN can give a metal moments that are too large, or that the real one lacks, and can choose the wrong order."], "caution": "The crystal's structure or ground state is in some doubt; see the notes after the results.", "structure": {"cell": {"a": 2.461, "c": 10.556}, "sites": [["Co", "1a", 0, 0, 0], ["Ni", "2g", 0, 0, 0.3297], ["Ni", "2h", 0.5, 0.5, 0.1659], ["Cu", "1d", 0.5, 0.5, 0.5]], "relaxed_in": "r²SCAN", "starting_structure": "a calculated one from the Alexandria database"}, "values": {"unscreened_plasma_energy_of_free_electrons_eV": 6.54, "least_unscreened_plasma_energy_over_polarisations_eV": 6.31, "polarisation_of_plasmon_and_onset": "none, as they are those of the mean ε", "lowest_plasmon_eV": null, "interband_onset_eV": null, "reflectance_percent": {"450 nm": 64, "550 nm": 66, "633 nm": 67, "650 nm": 68}, "permittivity_at_633_nm": {"ε1": -12, "ε2": 21}, "interband_ε2": {"0.5 eV": 68, "0.75 eV": 45, "1 eV": 37, "1.25 eV": 30, "1.5 eV": 26, "2 eV": 20, "3 eV": 12, "5 eV": 4.2}, "plasmonic_quality_−ε1/ε2_at_633_nm": 0.57, "colour_CIELAB": {"L*": 85, "a*": 0, "b*": 2, "C*": 2}, "sunlight_absorbed_by_an_opaque_piece_percent": 28, "daylight_through_a_10_nm_film_percent": 21, "width_of_hyperbolic_range_eV": 0.0, "absorption_of_a_small_sphere_in_water_um2_per_um3": {"400 to 700 nm": 14, "700 to 1350 nm": 3.7}, "mean_interband_ε2_from_800_to_2500_nm": 38}, "ground_state": {"method": "r²SCAN", "program": "dft", "energy_above_hull_meV_per_atom": 37, "magnetic_order": "ferromagnetic", "kind_of_order_is_decided_in_this_method": false}, "notes_on_the_results": {"notes": ["The free electrons' plasma energy is 6.54 eV (6.7 across c and 6.3 along c). The mean ε₁ first rises through zero at 5.79 eV, but with an ε₂ of 5.2 that is too damped to count as a plasmon. The mean ε has no plasmon up to 24 eV.", "Up to 8 eV, the mean ε₂ of the transitions between bands has a local peak of 6.8 at 6.2 eV. It is already over 1 at 0.3 eV, the lowest energy that is looked at, so no onset is given.", "At 633 nm, depending on the polarisation, it reflects 69% across c and 64% along c, a contrast of 5 points.", "Between 0.5 and 5 eV, a small sphere of it in water absorbs with its most prominent peak at 4.72 eV, where its cross-section for each volume is 108 μm² per μm³ and ε is −2.3 + 4.3i. The sphere's plasmon needs ε₁ near −3.5 and a small ε₂.", "From 5.85 eV to 6.10 eV, ε₁ is negative for one polarisation and positive for another, and that is the widest of several such stretches. But to count as hyperbolic it has to be larger in size than ε₂ in both, and no such range is 0.05 eV wide. Within that stretch it comes nearest at 6.00 eV, where ε is −0.37 + 6.0i across c and 0.12 + 5.9i along c.", "The remaining notes are on the crystal's structure and ground state.", "The magnetic order is undecided, since the lowest states are too close to rank with confidence."]}, "run_times": {"this_property": ["r²SCAN single point with independent-particle optics (6 atoms, 1,568 k-points, 784-point k-mesh for the optics, 106 bands, k·p interpolation between the k-points, spin-polarised): 3.3 min on 4 vCPUs (AMD EPYC)."]}}